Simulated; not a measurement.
{"formula": "HfZrNiSi2", "space_group": "C2/m", "property": "optical response and colour of a metal", "method": {"name": "r²SCAN", "program": "dft", "known_error": "In our tests on 21 metals, its reflectance near 633 nm missed the measured one by 4 percentage points in the median, but by 19 to 28 in copper, TiN and AuAl₂, and in an earlier test by 38 in VN."}, "notes": ["The spectrum is that of independent particles, without local fields or spin–orbit coupling. The free electrons' damping isn't calculated, but taken as 0.1 eV. The transitions between bands are smeared by 0.1 eV, and their lifetimes, which would smooth peaks and dips, are left out.", "A reflectance is a flat surface's at normal incidence, and the colour is that of its mirror reflection in daylight. They and ε are means over polarisations. The film is free-standing and has that mean ε, and the sunlight is AM1.5G. The sphere is far smaller than the wavelength, and a value for a range is a mean over photon energy.", "The lowest plasmon is taken as the first energy at which ε₁ rises through zero with an ε₂ under 2, or under 5 if that zero is sharp. The strongest peak of energy loss can lie far higher. Over 8 eV ε₁ often grazes zero, so the plasmon can be many eV wide, and another zero could have counted. Its energy hasn't been tested against measurement."], "structure": {"cell": {"a": 9.775, "b": 3.865, "c": 9.424, "beta": 117.89}, "sites": [["Hf", "4i", 0.0015, 0, 0.1746], ["Zr", "4i", 0.1901, 0, 0.6029], ["Ni", "4i", 0.2797, 0, 0.1416], ["Si", "4i", 0.3564, 0, 0.9348], ["Si", "4i", 0.4838, 0, 0.6201]], "relaxed_in": "r²SCAN", "starting_structure": "a calculated one from the Open Quantum Materials Database"}, "values": {"unscreened_plasma_energy_of_free_electrons_eV": 2.89, "least_unscreened_plasma_energy_over_polarisations_eV": 2.6, "polarisation_of_plasmon_and_onset": "in the direction in which the crystal conducts best", "lowest_plasmon_eV": 18.58, "interband_onset_eV": null, "reflectance_percent": {"450 nm": 44, "550 nm": 49, "633 nm": 51, "650 nm": 50}, "permittivity_at_633_nm": {"ε1": 5.9, "ε2": 21}, "interband_ε2": {"0.5 eV": 49, "0.75 eV": 30, "1 eV": 26, "1.25 eV": 23, "1.5 eV": 20, "2 eV": 21, "3 eV": 14, "5 eV": 11}, "colour_CIELAB": {"L*": 75, "a*": 1, "b*": 5, "C*": 5}, "sunlight_absorbed_by_an_opaque_piece_percent": 49, "daylight_through_a_10_nm_film_percent": 25, "width_of_hyperbolic_range_eV": 0.0, "absorption_of_a_small_sphere_in_water_um2_per_um3": {"400 to 700 nm": 13, "700 to 1350 nm": 5.2}, "mean_interband_ε2_from_800_to_2500_nm": 27}, "ground_state": {"method": "r²SCAN", "program": "dft", "energy_above_hull_meV_per_atom": 6, "magnetic_order": "none"}, "notes_on_the_results": {"notes": ["The free electrons' plasma energy is 2.89 eV (3.3 at 23° from a, 2.7 along b and 2.6 at 51° from c). The plasmon is given for light polarised in the direction in which the crystal conducts best. That polarisation's ε₁ first rises through zero at 1.04 eV, but with an ε₂ of 26 that is too damped to count as a plasmon. The lowest zero that is sharp, or has little loss, is the plasmon at 18.58 eV.", "For light polarised in the direction in which the crystal conducts best, the ε₂ of the transitions between bands is already over 1 at 0.3 eV, the lowest energy that is looked at, so no onset is given. A clear window, in which it stays under 1 just above the plasmon, is looked for only where the plasmon lies under 5 eV.", "At 633 nm, depending on the polarisation, the reflectance runs from 48 to 52%, a contrast of 4 points.", "The absorption of a small sphere of it in water has no strong, clear peak between 0.5 and 5 eV, but rises to 43 μm² per μm³ by 5 eV. The sphere's plasmon needs ε₁ near −3.5 and a small ε₂.", "From 5.55 eV to 6.72 eV, ε₁ is negative for one polarisation and positive for another, and that is the widest of several such stretches. But to count as hyperbolic it has to be larger in size than ε₂ in both, and no such range is 0.05 eV wide. Within that stretch it comes nearest at 6.55 eV, where ε is −0.53 + 10i at 49° from c and 0.54 + 11i along b."]}, "run_times": {"this_property": ["r²SCAN single point with independent-particle optics (10 atoms, 450 k-points, 143 bands, k·p interpolation between the k-points): 58 s on 16 vCPUs (AMD EPYC)."]}}